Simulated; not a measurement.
{"formula": "C13H15N3O2S", "space_group": "P-1", "property": "effective masses", "method": {"name": "r²SCAN+rVV10 without spin–orbit coupling or phonons, as the bare bands' conductivity masses, averaged over each edge's carriers at 300 K", "program": "The DFT code and BoltzTraP2 26.3.1"}, "notes": ["A carrier's mass is the harmonic mean over directions.", "The distance to the next band is the least at one k-point, among the states within 0.1 eV of the edge.", "A density-of-states mass gives the effective density of states at 300 K, and can lie under the conductivity mass where a band isn't parabolic.", "Coordinates of k are in the reciprocal axes of the conventional cell.", "The remaining notes are on the crystal's structure and ground state.", "In a crystal of molecules, the gap in r²SCAN+rVV10 was typically 35 to 45% narrower than by G₀W₀ in our tests."], "caution": "Some of these results are doubtful; see the notes after them.", "values": {"electron_mass_mₑ": 17, "electron_masses_by_direction_mₑ": {"at 16° from [110]": 8.7, "at 19° from c": 28, "at 30° from a": 40}, "electron_density_of_states_mass_mₑ": 12, "effective_density_of_conduction_states_at_300_K_per_cm3": 1.1e+21, "conduction_bottom_at": "near k = (0.16, −0.33, 0.16)", "distance_to_the_next_conduction_band_eV": 0.0, "hole_mass_mₑ": 11, "hole_masses_by_direction_mₑ": {"at 2° from a": 6.8, "at 4° from the normal to the ac plane": 12, "at 4° from c": 35}, "hole_density_of_states_mass_mₑ": 8.4, "effective_density_of_valence_states_at_300_K_per_cm3": 6.1e+20, "valence_top_at": "near k = (−0.46, 0.26, 0.3)", "distance_to_the_next_valence_band_eV": 0.01}, "structure": {"cell": {"a": 5.724, "b": 8.92, "c": 12.37, "alpha": 92.4, "beta": 94.03, "gamma": 89.85}, "sites": [["C", "2i", 0.037, 0.3895, 0.2346], ["C", "2i", 0.061, 0.7658, 0.9277], ["C", "2i", 0.0718, 0.76, 0.2658], ["C", "2i", 0.0847, 0.9313, 0.2836], ["C", "2i", 0.1125, 0.71, 0.8247], ["C", "2i", 0.1477, 0.2791, 0.0309], ["C", "2i", 0.2142, 0.6519, 0.4431], ["C", "2i", 0.2314, 0.8675, 0.9921], ["C", "2i", 0.2402, 0.4357, 0.1904], ["C", "2i", 0.2972, 0.3805, 0.0886], ["C", "2i", 0.3085, 0.7793, 0.5214], ["C", "2i", 0.3124, 0.9909, 0.2638], ["C", "2i", 0.4464, 0.1897, 0.4896], ["H", "2i", -0.0093, 0.4335, 0.3132], ["H", "2i", 0.0505, 0.0177, 0.77], ["H", "2i", 0.0262, 0.6423, 0.4518], ["H", "2i", 0.0442, 0.9658, 0.366], ["H", "2i", 0.1018, 0.2765, 0.7149], ["H", "2i", 0.09, 0.7305, 0.1804], ["H", "2i", 0.1442, 0.944, 0.0473], ["H", "2i", 0.1951, 0.2359, 0.9521], ["H", "2i", 0.2108, 0.8831, 0.5091], ["H", "2i", 0.2728, 0.7453, 0.7916], ["H", "2i", 0.2884, 0.7485, 0.6048], ["H", "2i", 0.2997, 0.5476, 0.4655], ["H", "2i", 0.332, 0.9331, 0.9391], ["H", "2i", 0.3568, 0.8023, 0.0418], ["H", "2i", 0.4566, 0.4163, 0.0552], ["O", "2i", 0.424, 0.5027, 0.6567], ["O", "2i", 0.4699, 0.3454, 0.8175], ["N", "2i", 0.2522, 0.1636, 0.5007], ["N", "2i", 0.2517, 0.6792, 0.3298], ["N", "2i", 0.4967, 0.0343, 0.2491], ["S", "2i", 0.4251, 0.569, 0.2625]], "relaxed_in": "r²SCAN+rVV10", "starting_structure": "a measured one from the Crystallography Open Database"}, "ground_state": {"method": "r²SCAN+rVV10", "program": "dft", "energy_above_hull_meV_per_atom": 246, "magnetic_order": "none"}, "notes_on_the_results": {"notes": ["HSE06 puts the valence top at zone-boundary point k = (0.5, 0, −0.5), so the holes' masses may differ from these.", "The remaining notes are on the crystal's structure and ground state.", "Its volume ends 7% smaller than in the measured structure from which it began. The calculation leaves out thermal and zero-point expansion."], "on_the_method": {"known_error": "We have no test on crystals of molecules or on bands as narrow as its electrons' and holes', whose masses depend strongly on the functional, and whose real carriers often hop as small polarons."}}, "run_times": {"this_property": ["r²SCAN+rVV10 single point with band energies, 6 runs (68 atoms, 16 k-points): from 14 s (bands at 60 k-points) to 50 s (bands at 320 k-points) on 16 vCPUs, summing to 2.7 min.", "BoltzTraP2, band interpolation and Boltzmann transport (68 atoms, 9 bands, 348 irreducible k-points): 4 s on 4 vCPUs (Intel Xeon).", "Together these used 44 vCPU-minutes."]}}